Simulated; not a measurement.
{"formula": "MnGa2SeS3", "space_group": "P1", "property": "electronic permittivity and Born charges", "method": {"name": "HSE06 perturbation theory, with the ions held, on the structure from r²SCAN, in its magnetic order", "program": "dft", "known_error": "In our tests of HSE06 on 15 magnetic insulators, beside four in which it gave no value or didn't finish, the electronic permittivity was typically 6% from the measured one, and no crystal's mean error was much over 10%, except in two compounds of Eu, whose values were 20 and 51% too high."}, "notes": ["The indices and the reflectance, at normal incidence, hold well below the gap and above the vibrations, and the polarisability is by Clausius and Mossotti's relation. A single permittivity is a mean over directions, and the single index and the reflectance follow from the mean electronic permittivity. The principal indices are listed lowest first, and the birefringence is their spread.", "Tensors have x along a and y in the plane of a and b, and a Born tensor is that of the atom at its site's listed position, with a row for each direction of the field. An element's sites are numbered in the structure's order.", "The structure's stability wasn't tested in HSE06.", "The remaining notes are on the crystal's structure and ground state.", "r²SCAN can choose the wrong magnetic order, or give one to a crystal that really has none."], "caution": "The crystal's structure or ground state is in some doubt; see the notes after the results.", "structure": {"cell": {"a": 5.486, "b": 5.558, "c": 6.459, "alpha": 114.55, "beta": 114.6, "gamma": 90.58}, "sites": [["Mn", "1a", 0, 0, 0], ["Ga", "1a", 0.2323, 0.7448, 0.4866], ["Ga", "1a", 0.4854, 0.5056, 0.9913], ["Se", "1a", 0.6044, 0.1344, 0.7164], ["S", "1a", 0.1189, 0.6152, 0.7336], ["S", "1a", 0.3742, 0.3959, 0.2507], ["S", "1a", 0.8583, 0.8654, 0.2509]], "relaxed_in": "r²SCAN", "starting_structure": "a calculated one from the Open Quantum Materials Database"}, "values": {"electronic_permittivity": 5.36, "refractive_index": 2.32, "principal_refractive_indices": [2.305, 2.307, 2.333], "birefringence": 0.029, "reflectance_below_the_gap": 0.157, "electronic_polarisability_Å3_per_formula_unit": 22.5, "electronic_permittivity_tensor": [[5.32, -0.01, -0.02], [-0.01, 5.35, 0.05], [-0.02, 0.05, 5.41]], "born_charges_e": [{"site": "Mn", "mean": 1.96, "tensor": [[2.06, -0.29, 0.01], [0.29, 2.17, -0.01], [0.03, -0.03, 1.64]]}, {"site": "Ga1", "mean": 2.66, "tensor": [[2.42, -0.27, 0.01], [0.3, 2.45, 0.01], [0.03, 0.06, 3.1]]}, {"site": "Ga2", "mean": 2.69, "tensor": [[2.75, 0.49, -0.02], [-0.55, 2.72, 0.04], [-0.04, 0.06, 2.61]]}, {"site": "Se", "mean": -1.58, "tensor": [[-1.43, 0.38, -0.4], [0.35, -1.73, -0.44], [-0.3, -0.44, -1.58]]}, {"site": "S1", "mean": -1.91, "tensor": [[-1.78, 0.39, 0.4], [0.36, -2.05, 0.56], [0.27, 0.49, -1.9]]}, {"site": "S2", "mean": -1.9, "tensor": [[-1.98, -0.35, 0.51], [-0.36, -1.81, -0.42], [0.56, -0.34, -1.92]]}, {"site": "S3", "mean": -1.91, "tensor": [[-2.03, -0.35, -0.51], [-0.39, -1.76, 0.26], [-0.54, 0.2, -1.95]]}]}, "ground_state": {"method": "r²SCAN", "program": "dft", "energy_above_hull_meV_per_atom": 3, "magnetic_order": "antiferromagnetic"}, "notes_on_the_results": {"notes": ["The remaining notes are on the crystal's structure and ground state.", "Without a U, the gap in r²SCAN of a compound with moments on an open d shell can be several times too narrow."]}, "run_times": {"this_property": ["HSE06 single point (14 atoms, 18 k-points, spin-polarised): 35 s on 16 vCPUs (AMD EPYC).", "HSE06 DFPT permittivity and Born charges with their ground state (14 atoms, 18 k-points, further k-points of its own for the field's response, spin-polarised): 10 min on 32 vCPUs (AMD EPYC).", "Together these used 5.6 vCPU-hours."]}}